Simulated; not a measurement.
{"title": "Selective deposition: binding and first reactions of butanal on Si(100)-(2×1), with one H on each dimer atom", "notation": "A star marks what is bound to the surface. ·H marks a molecule or ligand that has taken up a hydrogen.", "series": [{"series": "Selective deposition: butanal on each surface", "what_changes": "the surface"}, {"series": "Selective deposition: each inhibitor on Si(100)-(2×1), with one H on each dimer atom", "what_changes": "the inhibitor"}], "method": {"slab": "The slab was cut from the bulk crystal, with 7 atomic layers and an H-capped back. The lowest 2 layers and their H are held. For this record DFT relaxed all but the 32 held atoms of the slab's 80 (Si₅₆H₂₄), in a periodic cell of 10.87 by 10.87 Å at 90° (1.18 nm²) that is 30 Å high.", "dft": "Plane-wave PAW DFT, with a cutoff of 540 eV (around which the plane waves fade out), a 2×2 mesh of k-points shifted from Γ by 0.5 and 0.5 of a step, Gaussian smearing of 0.01 eV and a dipole correction. Each gas is one molecule in a box, at the same cutoff. Structures were converged on r²SCAN+rVV10's own forces, to 0.03 eV/Å unless a doubt says otherwise, by our optimiser, in which a learned potential only chooses the next point. Each energy is then a single point with a search for lower electronic states, magnetic ones included. The values in HSE06-D3(BJ), optB88-vdW, rev-vdW-DF2 and ωB97M-V are such single points on r²SCAN+rVV10's structures, and not those methods' own minima or saddles.", "search_for_poses": "Poses of the whole molecule were proposed by the learned potential PET-MAD-S 1.6.0 and another learned potential, from 240 starts and by brief heating. DFT relaxed 6 of the lowest. The bound state is the lowest that stayed whole, of those and of the reactions' own starts, and a lower one may exist.", "search_for_reactions": "The sorts of reaction were chosen by rule, from the molecule's groups and the face's sites. Each was searched with the potential PET-MAD (PET-MAD-S 1.6, learned from r²SCAN without spin), with D3(BJ) added, from many docked starts at a few sites of each kind and from the lowest poses, by climbing from half-made bonds and by driving them. A second search with a learned potential proposed further paths. DFT followed the likeliest paths of the likeliest sorts, going by their tops and by how firmly their products are held. A product is its own path's, and a lower one may lie at another site. A saddle has a negative curvature in DFT, and was followed down on both sides. No barrier was searched for between the gas, the bound state and a path's own start. A lower path, or another reaction altogether, may exist.", "warnings": "The optimiser's points go through the program's interface for dynamics, which can warn of a trajectory's energy whenever the search jumps to an unrelated structure. A real change of electronic state at a given structure shows against its single point, and is then listed as a doubt.", "states": "All of these are r²SCAN+rVV10's, unless a key names another method. An atom's number is its place in the cell, and a bonded neighbour is any atom within about 1.3 times the sum of the covalent radii, which at a saddle can be a mere contact. Energies count from the surface before the step, with any arriving gas far away. An imaginary wavenumber is from DFT's curvature along a direction that the optimiser's model gave, so its size is a lower limit. Bader's charges are left out where their basins were doubtful, and on a slab with covalent bonds between like atoms, where their signs can mislead. Löwdin's are on another scale, and are too positive by the electrons that their orbitals miss, as their mean shows. A slab's gap and edges are those of the whole thin slab at its k-points, surface states and underside included, so they aren't the material's own. Those points omit Γ, so they can overstate even the slab's gap, and serve only to compare states. Where a molecule has no bound empty level, its LUMO is a state of its box. The dipole is the whole cell's, and is positive where its positive end is on top. Lists of vibrations hold the other atoms still, and so can give a smaller imaginary one. Positions are those of the molecule and the atoms that hold it, with the vacuum along +z."}, "known_errors": ["This method's transition states missed our check against measurements: r²SCAN+rVV10 put 18 of 19, mostly of small molecules on silicon and metals, lower against the gas than experiments do, and was off by 0.38 eV on average (76% of their mean size, or 3.7 decades in a rate at 250 °C), and rev-vdW-DF2 by 0.30 eV (59%). A second check judged r²SCAN+rVV10's mean errors by pass marks that we fixed beforehand. Its measurements are mostly of small molecules, and its desorptions mostly of weakly bound ones, near 200 K. The 55 free-energy barriers to desorption from metals were 22% off, mostly too high, which passes, but is no better than guessing one value for all (rev-vdW-DF2 was 30% off, mostly too low, and misses). Without Au and Ag r²SCAN+rVV10's error is 32%, which would miss. The 31 on bare oxides and graphite were 18% off, which passes (rev-vdW-DF2 was 29% off, and misses). The 20 prefactors of desorption were 1.5 decades off, mostly too high, which only just passes, but is no better than guessing one value for all. The 16 free-energy barriers to a first reaction on metals were 26% off, mostly too low, which misses (rev-vdW-DF2 was 26% off, mostly too low, and misses). The 14 free-energy barriers to a layer's decomposition on metals were 51% off, mostly too high, which misses, and is no better than guessing one value for all (rev-vdW-DF2 was 50% off, and misses). The worst was four times too high, in a perfect layer that left its fragments no free site, and 3 more layers gave no value. The 10 chances that a precursor reacts at a collision were 4.2 decades off, too high in 8, which misses, and is no better than guessing one value for all (rev-vdW-DF2 was 4.0 decades off, too high in 8, and misses). About half of those references are our estimates from the dose that saturates a face, whereas the calculation is for its best site. The 12 chances that H₂ or CH₄ reacts at a collision with a metal were 1.6 decades off, too high in 12, which passes (rev-vdW-DF2 was 1.0 decades off, too high in 10, and passes). The 43 full layers' densities were 27% off, which misses. On metals the outcome was right for 42 of 43 molecules that react on heating, and 18 of 27 that leave whole, which misses. Another 5 of its slowest cases hadn't ended. No rate was checked for a precursor of Mo, Ru or Hf, on a native oxide, or for any precursor on a layer.", "In r²SCAN+rVV10, 39 bound states moved by 0.02 eV on average (1% of the binding), and by 0.2 eV at most. The tops of 34 fastest reactions moved by 0.11 eV (11% of the barrier): four were lower by 0.1 to 0.5 eV, and three were higher, the worst by 0.8 and 1.2 eV. Once a slower reaction's top fell by 0.5 eV, which made it the fastest. Both searches share their potentials and their rules for sites, so they can miss the same path.", "Outside the rates, energies are electronic ones, extrapolated to no smearing, with no zero-point, thermal or entropy terms and no spin–orbit coupling. They hold for this slab and coverage, and the slab's size wasn't varied for this case.", "The face is one ideal slab, without steps, defects or impurities other than any that its description names, and it carries one such molecule in each cell.", "These are calculated steps on ideal slabs, and no forecast of whether or where a film grows, even where the methods agree. A rule that we built on such steps called 22 of 50 published cases of selective deposition rightly (44%), where always saying “no selectivity” gets 25.", "Our H-terminated Si(100) is taken to keep all its H, but a dimer's loss of H₂ costs only 2.2 eV on average in r²SCAN+rVV10. So a hot face has some bare dimers, whose reactions are left out, and can outweigh those that are given."], "doubts": ["This is the flat monohydride, whereas a wafer that was last cleaned in HF is rougher and richer in H."], "binding": {"value": {"quantity": "adsorption energy, which is negative where it binds. With its sign turned it's the barrier to desorption, if none lies in the way of adsorption", "eV": {"r²SCAN+rVV10": -0.34, "HSE06-D3(BJ)": -0.4, "optB88-vdW": -0.46, "rev-vdW-DF2": -0.33, "ωB97M-V": -0.44}, "agreement": "The slab's 5 methods with dispersion agree on the sign, and span 0.13 eV, or 38% of r²SCAN+rVV10's value."}, "relaxed_poses_above_the_lowest_in_r²SCAN+rVV10_eV": "0.00 (it reacted), 0.39 (it reacted), 0.40 (it reacted), 1.57, 1.57, 1.59. These are the relaxations' own energies, before any search for a lower magnetic state.", "held_by": "no bond or hydrogen bond, going by distances", "shortest_distances_Å": {"its H to the face's H": 2.17}, "states": {"the surface alone": {"bonded_neighbours_Å": {"H75": "Si51 1.49", "H78": "Si54 1.49"}, "loewdin_charges_e": {"H75": -0.04, "H78": -0.04, "mean of all atoms": 0.04}, "gap_eV": {"r²SCAN+rVV10": 1.69, "HSE06-D3(BJ)": 2.12}, "band_edges_from_the_vacuum_eV": {"r²SCAN+rVV10": {"highest_filled": -5.24, "lowest_empty": -3.56}, "HSE06-D3(BJ)": {"highest_filled": -5.49, "lowest_empty": -3.37}}, "dipole_e_Å": 0.04}, "the free molecule": {"bonded_neighbours_Å": {"C84": "H93 1.11, O85 1.20, C83 1.50", "O85": "C84 1.20", "H93": "C84 1.11"}, "loewdin_charges_e": {"C84": 0.34, "O85": -0.35, "H93": 0.14, "mean of all atoms": 0.04}, "homo_lumo_gap_eV": {"r²SCAN+rVV10": 4.53, "HSE06-D3(BJ)": 5.95}}, "the bound molecule": {"bonded_neighbours_Å": {"H75": "Si51 1.49", "H78": "Si54 1.49", "C84": "H93 1.11, O85 1.21, C83 1.50", "O85": "C84 1.21", "H93": "C84 1.11"}, "loewdin_charges_e": {"H75": -0.06, "H78": -0.08, "C84": 0.34, "O85": -0.36, "H93": 0.14, "mean of all atoms": 0.04}, "gap_eV": {"r²SCAN+rVV10": 1.68, "HSE06-D3(BJ)": 2.11}, "dipole_e_Å": 0.44}}, "vibrations": {"method": "r²SCAN+rVV10, harmonic, with imaginary wavenumbers written as negative", "moving_atoms": "C4H8O", "zero_point_energy_less_the_reactants_eV": 0.02, "wavenumbers_per_cm": [3102, 3091, 3060, 3027, 3017, 3012, 2982, 2847, 1775, 1491, 1487, 1472, 1427, 1410, 1394, 1371, 1358, 1288, 1245, 1137, 1112, 1056, 963, 940, 847, 791, 687, 657, 365, 291, 227, 166, 134, 89, 66, 62, 51, 46, 33]}, "positions_Å": "Si51 2.22 11.39 14.93; Si54 -0.54 8.69 14.93; H75 2.62 11.06 16.33; H78 -0.24 8.34 16.35; C81 0.39 5.69 17.68; C82 1.40 6.20 18.70; C83 1.39 7.72 18.82; C84 2.00 8.46 17.66; O85 2.63 7.97 16.76; H86 0.41 4.60 17.63; H87 0.61 6.07 16.68; H88 -0.62 5.99 17.94; H89 1.19 5.77 19.68; H90 2.41 5.88 18.42; H91 1.95 8.06 19.70; H92 0.38 8.11 18.96; H93 1.85 9.57 17.70"}, "reactions": [{"sort": "addition of the face's Si–H across its C=O bond", "equation": "Si–H* + butanal → Si–(butanal·H)*", "reacting_bonds": {"where_the_path's_search_began": "at a SiH bonded to three Si, with that group's own hydrogen", "bonds_to_form": ["H79–C84", "O85–Si55"], "bonds_to_break": ["Si55–H79"]}, "outcome": "One saddle was found on the path.", "values": [{"quantity": "barrier, from the bound molecule to the highest saddle", "eV": {"r²SCAN+rVV10": 1.09, "HSE06-D3(BJ)": 1.16, "optB88-vdW": 1.14, "rev-vdW-DF2": 1.07, "ωB97M-V": 1.31}, "agreement": "The slab's 5 methods with dispersion span 0.24 eV, or 22% of r²SCAN+rVV10's value."}, {"quantity": "energy of the highest saddle, from the reactants apart", "eV": {"r²SCAN+rVV10": 0.75, "HSE06-D3(BJ)": 0.77, "optB88-vdW": 0.68, "rev-vdW-DF2": 0.73, "ωB97M-V": 0.87}, "agreement": "The slab's 5 methods with dispersion agree on the sign, and span 0.19 eV, or 25% of r²SCAN+rVV10's value."}, {"quantity": "reaction energy with all the products on the surface, from the reactants apart", "eV": {"r²SCAN+rVV10": -1.85, "HSE06-D3(BJ)": -1.9, "optB88-vdW": -1.82, "rev-vdW-DF2": -1.72, "ωB97M-V": -1.88}, "agreement": "The slab's 5 methods with dispersion agree on the sign, and span 0.18 eV, or 10% of r²SCAN+rVV10's value."}], "notes": ["In the potential, 1 of the 16 paths that were found reached the product with no saddle."], "states": [{"state": "the path's start", "is": "a minimum", "energy_eV": -0.32, "lengths_Å": {"H79–C84": 3.13, "O85–Si55": 3.49, "Si55–H79": 1.49}, "bonded_neighbours_Å": {"Si55": "H79 1.49, Si47 2.35, Si42 2.35, Si54 2.40", "H79": "Si55 1.49", "C84": "H93 1.11, O85 1.21, C83 1.49", "O85": "C84 1.21"}, "loewdin_charges_e": {"Si55": 0.16, "H79": -0.08, "C84": 0.34, "O85": -0.36, "mean of all atoms": 0.04}, "gap_eV": {"r²SCAN+rVV10": 1.68, "HSE06-D3(BJ)": 2.11}, "dipole_e_Å": 0.53}, {"state": "the saddle", "is": "a saddle", "energy_eV": 0.75, "lengths_Å": {"H79–C84": 1.39, "O85–Si55": 2.17, "Si55–H79": 1.63}, "angles_deg": {"Si55–H79–C84": 102, "H79–Si55–O85": 69}, "imaginary_wavenumber_per_cm": 465, "bonded_neighbours_Å": {"Si55": "H79 1.63, O85 2.17, Si47 2.33, Si42 2.33, Si54 2.49, C84 2.34", "H79": "C84 1.39, Si55 1.63", "C84": "H93 1.11, H79 1.39, O85 1.31, C83 1.51, Si55 2.34", "O85": "C84 1.31, Si55 2.17"}, "loewdin_charges_e": {"Si55": 0.47, "H79": 0.01, "C84": 0.19, "O85": -0.57, "mean of all atoms": 0.04}, "gap_eV": {"r²SCAN+rVV10": 1.6, "HSE06-D3(BJ)": 2.05}, "dipole_e_Å": 0.39}, {"state": "the path's end", "is": "a minimum", "energy_eV": -1.85, "lengths_Å": {"H79–C84": 1.1, "O85–Si55": 1.65, "Si55–H79": 2.76}, "bonded_neighbours_Å": {"Si55": "O85 1.65, Si47 2.35, Si42 2.37, Si54 2.42", "H79": "C84 1.10", "C84": "H93 1.09, H79 1.10, O85 1.43, C83 1.51", "O85": "C84 1.43, Si55 1.65"}, "loewdin_charges_e": {"Si55": 0.62, "H79": 0.15, "C84": -0.02, "O85": -0.57, "mean of all atoms": 0.04}, "gap_eV": {"r²SCAN+rVV10": 1.65, "HSE06-D3(BJ)": 2.09}, "dipole_e_Å": 0.21}], "vibrations_at_its_top": {"method": "r²SCAN+rVV10, harmonic, with imaginary wavenumbers written as negative", "moving_atoms": "C4H9OSi", "zero_point_energy_less_the_reactants_eV": 0.03, "wavenumbers_per_cm": [3100, 3089, 3058, 3026, 3018, 2996, 2986, 2884, 1764, 1499, 1494, 1481, 1446, 1426, 1403, 1393, 1370, 1322, 1267, 1266, 1233, 1149, 1108, 1057, 1006, 925, 913, 778, 704, 611, 488, 479, 417, 372, 284, 254, 228, 173, 141, 90, 86, 81, 31, 23, -464]}, "positions_Å": {"the saddle": "Si42 6.82 9.41 13.70; Si47 9.63 12.20 13.68; Si54 10.32 8.70 14.93; Si55 8.57 10.46 14.81; H79 8.35 10.50 16.42; C81 5.75 9.45 19.36; C82 6.89 9.97 18.49; C83 6.39 10.88 17.37; C84 7.47 11.56 16.56; O85 7.17 12.02 15.38; H86 6.12 8.78 20.13; H87 5.02 8.91 18.75; H88 5.22 10.28 19.85; H89 7.61 10.51 19.10; H90 7.42 9.12 18.04; H91 5.79 11.70 17.79; H92 5.73 10.34 16.68; H93 8.18 12.14 17.18", "the path's end": "Si42 6.87 9.45 13.75; Si47 9.59 12.17 13.71; Si54 10.36 8.66 14.95; Si55 8.67 10.40 14.95; H79 7.81 9.07 17.21; C81 4.20 10.01 19.04; C82 5.68 9.71 18.85; C83 6.30 10.52 17.72; C84 7.75 10.13 17.48; O85 8.33 10.95 16.47; H86 3.78 9.44 19.88; H87 3.64 9.75 18.14; H88 4.04 11.07 19.24; H89 6.23 9.91 19.78; H90 5.81 8.64 18.64; H91 6.26 11.59 17.95; H92 5.73 10.37 16.80; H93 8.34 10.27 18.39"}}, {"sort": "a reaction in which the face's Si–H bond parts", "equation": "butanal → C₄H₈O(H)*, with what it took from the face in brackets", "reacting_bonds": {"where_the_path's_search_began": "as in a pose that reacted while it was relaxed", "bonds_to_form": ["O85–Si53", "C84–H77"], "bonds_to_break": ["Si53–H77"]}, "outcome": "One saddle was found on the path. The product has a lower form, which a learned potential found and DFT relaxed, and the way to it wasn't calculated. The reaction energy is that form's.", "values": [{"quantity": "barrier, from the bound molecule to the highest saddle", "eV": {"r²SCAN+rVV10": 1.16, "HSE06-D3(BJ)": 1.23, "optB88-vdW": 1.2, "rev-vdW-DF2": 1.14, "ωB97M-V": 1.36}, "agreement": "The slab's 5 methods with dispersion span 0.22 eV, or 19% of r²SCAN+rVV10's value."}, {"quantity": "energy of the highest saddle, from the reactants apart", "eV": {"r²SCAN+rVV10": 0.82, "HSE06-D3(BJ)": 0.83, "optB88-vdW": 0.74, "rev-vdW-DF2": 0.81, "ωB97M-V": 0.92}, "agreement": "The slab's 5 methods with dispersion agree on the sign, and span 0.18 eV, or 22% of r²SCAN+rVV10's value."}, {"quantity": "reaction energy with all the products on the surface, from the reactants apart", "eV": {"r²SCAN+rVV10": -1.91, "HSE06-D3(BJ)": -1.95, "optB88-vdW": -1.89, "rev-vdW-DF2": -1.77, "ωB97M-V": -1.96}, "agreement": "The slab's 5 methods with dispersion agree on the sign, and span 0.19 eV, or 10% of r²SCAN+rVV10's value."}], "notes": ["Where two minima follow each other on the path, the saddle between them wasn't located. They can differ in conformation or in bonding."], "states": [{"state": "the saddle", "is": "a saddle", "energy_eV": 0.82, "lengths_Å": {"O85–Si53": 2.17, "C84–H77": 1.44, "Si53–H77": 1.62}, "angles_deg": {"H77–Si53–O85": 69, "Si53–H77–C84": 99}, "imaginary_wavenumber_per_cm": 536, "bonded_neighbours_Å": {"Si53": "H77 1.62, O85 2.17, Si44 2.33, Si45 2.34, Si50 2.48, C84 2.34", "H77": "Si53 1.62", "C84": "H93 1.11, O85 1.30, C83 1.51, Si53 2.34", "O85": "C84 1.30, Si53 2.17"}, "loewdin_charges_e": {"Si53": 0.46, "H77": 0.0, "C84": 0.2, "O85": -0.56, "mean of all atoms": 0.04}, "gap_eV": {"r²SCAN+rVV10": 1.63, "HSE06-D3(BJ)": 2.07}, "dipole_e_Å": 0.38}, {"state": "the settled product", "bonded_neighbours_Å": {"Si53": "O85 1.65, Si44 2.36, Si45 2.37, Si50 2.40", "H77": "C84 1.10", "C84": "H77 1.10, H93 1.10, O85 1.43, C83 1.51", "O85": "C84 1.43, Si53 1.65"}, "loewdin_charges_e": {"Si53": 0.61, "H77": 0.17, "C84": -0.02, "O85": -0.57, "mean of all atoms": 0.04}, "gap_eV": {"r²SCAN+rVV10": 1.64, "HSE06-D3(BJ)": 2.08}, "dipole_e_Å": 0.13}]}], "rates": {"about": "Rates are by transition-state theory, from each named method's energies on r²SCAN+rVV10's structures, with a value for each temperature. The spread is the range of the methods' logarithms. rev-vdW-DF2 and optB88-vdW are close kin, so their agreement shows little. Gases are ideal, with their translation, rigid rotation, symmetry number and spin. Calculated vibrations are r²SCAN+rVV10's harmonic ones, of the whole molecule and of the surface's light atoms that it engages. A small imaginary one counts as real, and any under 50 cm⁻¹ is raised to that. Estimated vibrations come from a rule of ours, which turns a gas's rigid motions into soft vibrations and is fitted to calculated ones, so their prefactors are only typical ones. On 919 calculated states, most of them outside that fit, it misses the free energy's thermal part by 12% on average (about 13-fold in a rate at 280 °C), and by far more with bulky ligands, so it's shifted to match a like calculated state where there is one. Every site is taken to cover 0.2 nm², to match the calculated one, to ignore its neighbours and to trap each molecule that strikes it while it's empty. Desorption follows from that by detailed balance. “At once” marks a constant over kT/h, about 10¹³ s⁻¹, where this theory fails and no spread is given. A reaction's rate is how fast an unreacted site is converted for good, if that were its only reaction. A product can fall back until its by-product leaves, or until a further step uses it up, which is assumed to take a second. Only the time that a site spends unreacted is counted, so a rate can exceed that step's. The rate includes the wait for a molecule, so it can't exceed the collisions, and methods that all reach that limit may still differ on the barrier. Tunnelling, other conformers and a weakly bound molecule's free gliding are left out, so the spread isn't the whole error. These are single steps on an ideal face, and not rates of growth.", "celsius": [150, 250, 350, 450], "gas_pressure_Pa": 10, "log10_collisions_with_a_site_per_second": [4.5, 4.4, 4.4, 4.4], "the_whole_molecule": {"vibrations": "calculated", "entropy_of_adsorption_J_per_mol_K_at_250_C_and_1_bar": -154, "desorption": {"log10_rate_constant_per_second": {"r²SCAN+rVV10": ["at once", "at once", "at once", "at once"], "rev-vdW-DF2": ["at once", "at once", "at once", "at once"], "optB88-vdW": [12.1, 12.9, "at once", "at once"], "HSE06-D3(BJ)": [12.8, "at once", "at once", "at once"], "ωB97M-V": [12.4, "at once", "at once", "at once"]}}, "log10_share_of_sites_taken_if_it_did_not_react": {"r²SCAN+rVV10": [-9.0, -9.6, -10.0, -10.2], "rev-vdW-DF2": [-9.1, -9.7, -10.1, -10.3], "optB88-vdW": [-7.6, -8.4, -9.0, -9.4], "HSE06-D3(BJ)": [-8.4, -9.1, -9.5, -9.9], "ωB97M-V": [-7.9, -8.7, -9.2, -9.6], "spread": [1.5, 1.3, 1.1, 0.9]}}, "reactions": [{"equation": "Si–H* + butanal → Si–(butanal·H)*", "vibrations": "calculated", "over_its_transition_state_from_the_bound_molecule": {"log10_prefactor_per_second_at_250_C": 11.6, "arrhenius_activation_energy_eV_at_250_C": {"r²SCAN+rVV10": 1.08, "rev-vdW-DF2": 1.05, "optB88-vdW": 1.13, "HSE06-D3(BJ)": 1.15, "ωB97M-V": 1.3}, "log10_rate_constant_per_second": {"r²SCAN+rVV10": [-1.3, 1.2, 2.9, 4.1], "rev-vdW-DF2": [-0.9, 1.5, 3.1, 4.3], "optB88-vdW": [-1.9, 0.7, 2.5, 3.7], "HSE06-D3(BJ)": [-2.1, 0.5, 2.3, 3.6], "ωB97M-V": [-3.8, -0.9, 1.1, 2.6], "spread": [2.9, 2.4, 2.0, 1.7]}}, "log10_reverse_rate_constant_per_second": {"r²SCAN+rVV10": [-16.1, -10.5, -6.7, -3.9], "rev-vdW-DF2": [-14.4, -9.1, -5.5, -2.9], "optB88-vdW": [-14.9, -9.5, -5.8, -3.2], "HSE06-D3(BJ)": [-16.9, -11.1, -7.2, -4.3], "ωB97M-V": [-17.9, -11.9, -7.8, -4.9], "spread": [3.5, 2.8, 2.3, 2.0]}, "log10_chance_that_a_colliding_molecule_reacts_before_it_leaves": {"r²SCAN+rVV10": [-14.8, -12.8, -11.5, -10.5], "rev-vdW-DF2": [-14.5, -12.7, -11.4, -10.4], "optB88-vdW": [-13.9, -12.2, -10.9, -10.0], "HSE06-D3(BJ)": [-14.9, -13.0, -11.6, -10.6], "ωB97M-V": [-16.2, -14.0, -12.5, -11.4], "spread": [2.3, 1.8, 1.6, 1.4]}, "log10_rate_per_site_per_second_if_it_were_the_only_reaction": {"r²SCAN+rVV10": [-10.3, -8.4, -7.1, -6.2], "rev-vdW-DF2": [-10.1, -8.2, -7.0, -6.0], "optB88-vdW": [-9.4, -7.7, -6.5, -5.7], "HSE06-D3(BJ)": [-10.5, -8.6, -7.2, -6.3], "ωB97M-V": [-11.7, -9.6, -8.1, -7.0], "spread": [2.3, 1.9, 1.6, 1.3]}}, {"equation": "butanal → C₄H₈O(H)*, with what it took from the face in brackets", "vibrations": "calculated and estimated", "over_its_transition_state_from_the_bound_molecule": {"log10_prefactor_per_second_at_250_C": 11.3, "log10_rate_constant_per_second": {"r²SCAN+rVV10": [-2.3, 0.3, 2.0, 3.3], "rev-vdW-DF2": [-2.1, 0.5, 2.2, 3.5], "optB88-vdW": [-2.8, -0.1, 1.7, 3.0], "HSE06-D3(BJ)": [-3.1, -0.4, 1.5, 2.9], "ωB97M-V": [-4.7, -1.6, 0.4, 1.9], "spread": [2.6, 2.1, 1.8, 1.6]}}, "log10_rate_per_site_per_second_if_it_were_the_only_reaction": {"r²SCAN+rVV10": [-11.3, -9.3, -7.9, -6.9], "rev-vdW-DF2": [-11.2, -9.2, -7.9, -6.9], "optB88-vdW": [-10.4, -8.6, -7.3, -6.4], "HSE06-D3(BJ)": [-11.5, -9.4, -8.0, -7.0], "ωB97M-V": [-12.6, -10.3, -8.8, -7.6], "spread": [2.2, 1.7, 1.5, 1.2]}}]}, "run_times": ["placing of the adsorbate's starts, by geometry alone: 4 s on 4 vCPUs (Intel Xeon).", "relaxations with a learned potential, and not DFT, 2 runs (93 atoms): 3 to 37 s each on one shared H100.", "anneals by molecular dynamics, and relaxations with a learned potential, and not DFT, 3 runs (93 atoms): 16 to 56 s each on one shared H100.", "search for poses with the learned potential PET-MAD-S 1.6.0 and D3 (93 atoms): 969 s on 16 vCPUs (AMD EPYC).", "r²SCAN+rVV10 relaxation, with the learned potential PET-MAD choosing the steps, 11 runs (80 to 93 atoms): 31 to 240 s each on 16 vCPUs (AMD EPYC, Intel Xeon).", "r²SCAN+rVV10 single point, with a search for lower electronic states, 13 runs (80 to 93 atoms): 67 to 272 s each on 16 vCPUs (AMD EPYC, Intel Xeon).", "r²SCAN+rVV10 relaxation of a molecule in the DFT code, with the learned potential PET-MAD choosing the steps (13 atoms): 31 s on 8 vCPUs (AMD EPYC).", "r²SCAN+rVV10 single point of a molecule in the DFT code, with a search for lower electronic states (13 atoms): 35 s on 8 vCPUs (AMD EPYC).", "search for the step's paths with the learned potential PET-MAD and D3(BJ) (93 atoms): 1,740 s on 32 vCPUs (AMD EPYC).", "first guesses at the step's saddles with the learned potential PET-MAD and D3(BJ) (93 atoms): 173 s on 16 vCPUs (AMD EPYC).", "searches for saddles and their ends with a learned potential, and not DFT, 3 runs (93 atoms): 18 to 123 s each on one shared H100.", "turning groups about their bonds, with no energies: 2 s on 4 vCPUs (AMD EPYC).", "checks of the proposed structures with the learned potential PET-MAD and D3(BJ) (93 atoms): 98 s on 8 vCPUs (AMD EPYC).", "r²SCAN+rVV10 search for saddles and their ends in the DFT code, with the learned potential PET-MAD choosing the steps, 2 runs (93 atoms): 1,769 to 3,482 s each on 32 vCPUs (Intel Xeon).", "rev-vdW-DF2 single point of a molecule in the DFT code, with a search for lower electronic states (13 atoms): 27 s on 8 vCPUs (AMD EPYC).", "optB88-vdW single point of a molecule in the DFT code, with a search for lower electronic states (13 atoms): 20 s on 8 vCPUs (AMD EPYC).", "HSE06-D3(BJ) single point of a molecule in the DFT code, with a search for lower electronic states (13 atoms): 37 s on 8 vCPUs (AMD EPYC).", "ωB97M-V single point of a molecule in the DFT code, with a search for lower electronic states (13 atoms): 95 s on 8 vCPUs (AMD EPYC).", "rev-vdW-DF2 single point, with a search for lower electronic states, 3 runs (80 to 93 atoms): 41 to 134 s each on 16 vCPUs (AMD EPYC, Intel Xeon).", "optB88-vdW single point, with a search for lower electronic states, 3 runs (80 to 93 atoms): 34 to 155 s each on 16 vCPUs (AMD EPYC, Intel Xeon).", "HSE06-D3(BJ) single point, with a search for lower electronic states (80 atoms): 20 s on one H200.", "ωB97M-V single point, with a search for lower electronic states (80 atoms): 41 s on one H200.", "rev-vdW-DF2 single points on 3 structures in the DFT code, with a search for lower electronic states, 2 runs (93 atoms): 128 to 136 s each on 16 vCPUs (AMD EPYC).", "optB88-vdW single points on 3 structures in the DFT code, with a search for lower electronic states, 2 runs (93 atoms): 124 to 309 s each on 16 vCPUs (AMD EPYC, Intel Xeon).", "HSE06-D3(BJ) single points on 3 structures in the DFT code, with a search for lower electronic states (93 atoms): 56 s on one H100.", "ωB97M-V single points on 3 structures in the DFT code, with a search for lower electronic states (93 atoms): 149 s on one H100.", "HSE06-D3(BJ) single point, with a search for lower electronic states, 2 runs (93 atoms): 661 to 831 s each on 16 vCPUs (Intel Xeon).", "ωB97M-V single point, with a search for lower electronic states, 2 runs (93 atoms): 1,149 to 3,973 s each on 16 vCPUs (AMD EPYC, Intel Xeon).", "HSE06-D3(BJ) single points on 3 structures in the DFT code, with a search for lower electronic states (93 atoms): 1,018 s on 16 vCPUs (AMD EPYC).", "ωB97M-V single points on 3 structures in the DFT code, with a search for lower electronic states (93 atoms): 3,745 s on 16 vCPUs (AMD EPYC).", "r²SCAN+rVV10 force constants by finite differences in the DFT code, 10 runs (80 to 93 atoms): 167 to 1,803 s each on 16 vCPUs (AMD EPYC, Intel Xeon).", "r²SCAN+rVV10 force constants by finite differences in the DFT code (13 atoms): 413 s on 8 vCPUs (AMD EPYC)."]}